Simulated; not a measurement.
{"formula": "CsFeHfS3", "space_group": "P-1", "property": "electric field gradients and quadrupole couplings", "method": {"name": "r²SCAN", "program": "dft", "known_error": "In our tests on 74 crystals, none a known magnet or with a U, 83 quadrupole couplings lay typically 10% from the measured ones, but small ones can be far off, and in four salts with nearly degenerate d orbitals Fe's Mössbauer splittings were mostly 1.6 to 3 times too large."}, "notes": ["The gradients are for atoms at rest. Vzz is the tensor's principal value of largest size. A coupling is the size of eQVzz/h, for the isotope's tabulated quadrupole moment Q (Stone, IAEA, INDC(NDS)-0833, 2021). A site's number counts its element's sites in the structure's order.", "Spin–orbit coupling is left out, which can move the gradients at and beside Hf. In our tests it moved some heavy elements' by next to nothing, and Bi's in Bi₂Se₃ by over half.", "The gradients are those of the magnetic state, whose order, uneven filling of the orbitals or slight distortion can give a site a gradient or an asymmetry that the structure's symmetry forbids. Where it makes a site's atoms differ, the largest is given. An NQR line leaves out the hyperfine field of that order, which would split it.", "The remaining notes are on the crystal's structure and ground state.", "r²SCAN's large moments can open a gap in a chalcogenide or pnictide of Fe, Co or Ni that is really a metal, as FeSe is, though a real gap may also be over twice as wide.", "r²SCAN can choose the wrong magnetic order, or give one to a crystal that really has none.", "r²SCAN puts the magnetic metals Cr, Fe and Co too low in energy beside many of their compounds, so this crystal's energy above the hull may be too high."], "caution": "Some of these results are doubtful; see the notes after them.", "structure": {"cell": {"a": 7.489, "b": 9.102, "c": 9.724, "alpha": 116.29, "beta": 90.3, "gamma": 90.2}, "sites": [["Cs", "2i", 0.1234, 0.2685, 0.248], ["Cs", "2i", 0.3763, 0.7315, 0.7544], ["Fe", "2i", 0.1077, 0.4224, 0.9037], ["Fe", "2i", 0.3645, 0.5931, 0.1085], ["Hf", "2i", 0.1255, 0.8106, 0.3381], ["Hf", "2i", 0.3854, 0.1814, 0.6567], ["S", "2i", 0.1255, 0.7171, 0.0487], ["S", "2i", 0.1276, 0.9812, 0.6399], ["S", "2i", 0.1298, 0.3681, 0.6463], ["S", "2i", 0.3732, 0.6319, 0.3614], ["S", "2i", 0.3743, 0.023, 0.3594], ["S", "2i", 0.374, 0.3057, 0.9487]], "relaxed_in": "r²SCAN", "starting_structure": "a calculated one from the Alexandria database"}, "values": {"sites": {"Cs1": {"Vzz_1e21_V_per_m2": -10.8, "asymmetry": 0.59, "isotope": "133Cs", "quadrupole_coupling_size_MHz": 0.895, "highest_NQR_line_MHz": 0.185}, "Cs2": {"Vzz_1e21_V_per_m2": -10.5, "asymmetry": 0.56, "isotope": "133Cs", "quadrupole_coupling_size_MHz": 0.87, "highest_NQR_line_MHz": 0.18}, "Fe1": {"Vzz_1e21_V_per_m2": 4.4, "asymmetry": 0.35}, "Fe2": {"Vzz_1e21_V_per_m2": -6.33, "asymmetry": 0.17}, "Hf1": {"Vzz_1e21_V_per_m2": 7.21, "asymmetry": 0.82, "isotope": "177Hf", "quadrupole_coupling_size_MHz": 588, "highest_NQR_line_MHz": 117}, "Hf2": {"Vzz_1e21_V_per_m2": 7.1, "asymmetry": 0.55, "isotope": "177Hf", "quadrupole_coupling_size_MHz": 579, "highest_NQR_line_MHz": 120}, "S1": {"Vzz_1e21_V_per_m2": -3.0, "asymmetry": 0.56, "Vzz_axis": "along c", "isotope": "33S", "quadrupole_coupling_size_MHz": 5.04, "highest_NQR_line_MHz": 2.65}, "S2": {"Vzz_1e21_V_per_m2": -1.95, "asymmetry": 0.08, "Vzz_axis": "at 71° to its shortest bond (to Hf)", "isotope": "33S", "quadrupole_coupling_size_MHz": 3.27, "highest_NQR_line_MHz": 1.64}, "S3": {"Vzz_1e21_V_per_m2": -2.49, "asymmetry": 0.93, "Vzz_axis": "at 88° to its shortest bond (to Fe)", "isotope": "33S", "quadrupole_coupling_size_MHz": 4.19, "highest_NQR_line_MHz": 2.38}, "S4": {"Vzz_1e21_V_per_m2": 3.32, "asymmetry": 0.43, "Vzz_axis": "towards a neighbouring Fe", "isotope": "33S", "quadrupole_coupling_size_MHz": 5.57, "highest_NQR_line_MHz": 2.87}, "S5": {"Vzz_1e21_V_per_m2": -1.1, "asymmetry": 0.19, "Vzz_axis": "at 79° to its shortest bond (to Hf)", "isotope": "33S", "quadrupole_coupling_size_MHz": 1.85, "highest_NQR_line_MHz": 0.931}, "S6": {"Vzz_1e21_V_per_m2": -2.7, "asymmetry": 0.33, "Vzz_axis": "at 75° to its shortest bond (to Fe)", "isotope": "33S", "quadrupole_coupling_size_MHz": 4.53, "highest_NQR_line_MHz": 2.31}}}, "ground_state": {"method": "r²SCAN", "program": "dft", "energy_above_hull_meV_per_atom": 23, "magnetic_order": "antiferromagnetic"}, "notes_on_the_results": {"notes": ["By Löwdin's projections, S1's p orbital along the axis of Vzz holds 1.59 electrons, and the two across it 1.58 each on average; S4's p orbital along the axis of Vzz holds 1.54 electrons, and the two across it 1.58 each on average; S6's p orbital along the axis of Vzz holds 1.61 electrons, and the two across it 1.60 each on average. These counts move charge from anions to cations, so they compare only between sites with like neighbours, and to about 0.03 electron. In our tests an imbalance of under 0.2 electron followed the gradient poorly.", "Where the asymmetry is near 1, Vzz's sign and axis say little.", "The remaining notes are on the crystal's structure and ground state.", "The crystal's relaxation began in space group P2_1/m with 12 atoms in the primitive cell, and didn't keep that symmetry."]}, "run_times": {"this_property": ["r²SCAN single point with electric field gradients (48 atoms, 36 k-points, spin-polarised): 2.2 min on 16 vCPUs (AMD EPYC).", "r²SCAN single point (48 atoms, 36 k-points, spin-polarised): 6.0 min on 16 vCPUs (Intel Xeon).", "Together these used 2.2 vCPU-hours."]}}